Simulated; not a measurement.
{"material": "amorphous Si₈₇Mg₁₃ oxynitride with 66% N", "nominal_atomic_percent": {"Mg": 5.4, "N": 38.57, "O": 19.87, "Si": 36.16}, "how_its_cells_were_made": "The learned potential PET-MAD-S 1.6 cooled 6 melts of about 100 atoms (starting temperature 3600 to 4100 K) at 80 to 90 K/ps, with its pressure corrected to DFT's, to 45% of their starting temperature, and then to 300 K in a few ps. VASP, in r²SCAN+rVV10 without spin, then relaxed each glass's atoms and volume at 0 K. Springs kept the hot anions from pairing. So fast a quench leaves more disorder than a real glass has, and the composition may really crystallise or unmix.", "cell": "Number 1 of 6. One cell's values scatter about the glass's.", "atoms_in_the_cell": {"Mg": 5, "N": 38, "O": 20, "Si": 36}, "structure": {"method": "A learned potential's quench, last relaxed in r²SCAN+rVV10 by our DFT code.", "cubic_cell_side_angstrom": 10.634, "positions_angstrom": {"Mg": [[6.76, 2.72, 3.45], [2.62, 5.74, 1.07], [8.16, 1.06, 1.04], [2.83, 6.61, 7.44], [4.91, 5.25, 3.42]], "N": [[5.5, 2.51, 1.03], [1.36, 0.62, 3.1], [0.35, 3.04, 1.92], [7.24, 8.89, 3.17], [6.77, 1.29, 9.42], [9.63, 9.93, 3.77], [2.81, 9.11, 10.3], [0.84, 8.66, 1.93], [5.06, 7.21, 3.6], [0.13, 5.33, 8.33], [9.6, 5.04, 0.11], [1.19, 1.68, 10.1], [4.61, 2.99, 3.63], [8.16, 5.89, 6.91], [4.16, 5.24, 8.37], [2.05, 3.32, 7.92], [1.92, 5.39, 6.06], [8.39, 3.62, 8.63], [3.19, 0.89, 5.12], [6.68, 4.67, 2.48], [7.71, 3.54, 5.12], [1.29, 6.82, 10.56], [2.6, 0.48, 8.0], [6.37, 8.14, 5.9], [7.32, 10.56, 5.39], [6.46, 4.9, 10.2], [7.53, 9.59, 0.35], [8.27, 3.08, 0.83], [10.02, 0.28, 1.14], [4.16, 2.64, 6.5], [4.23, 4.68, 1.5], [10.12, 3.88, 6.46], [9.99, 2.03, 4.31], [4.01, 2.47, 9.22], [1.97, 3.3, 4.24], [0.57, 9.57, 9.57], [7.73, 6.35, 4.25], [1.97, 6.11, 3.17]], "O": [[4.99, 10.48, 6.85], [8.57, 1.34, 7.13], [4.52, 9.04, 1.67], [7.9, 6.95, 1.53], [2.5, 8.43, 7.65], [5.92, 5.57, 5.99], [7.52, 9.75, 8.11], [4.69, 7.07, 10.48], [1.58, 4.32, 10.61], [9.48, 9.35, 6.45], [6.16, 7.04, 8.43], [1.13, 9.97, 5.51], [0.33, 7.79, 4.54], [7.5, 0.97, 2.89], [5.27, 9.64, 9.71], [9.37, 4.95, 2.75], [2.8, 2.32, 1.44], [9.32, 1.04, 9.46], [4.99, 9.8, 4.26], [2.72, 8.88, 3.75]], "Si": [[6.65, 6.79, 6.93], [8.14, 4.23, 10.22], [2.32, 1.91, 8.86], [5.39, 2.08, 10.05], [1.0, 4.38, 7.13], [3.51, 2.56, 4.84], [10.62, 0.4, 10.24], [3.78, 3.66, 7.89], [5.32, 5.98, 9.37], [2.15, 10.48, 4.37], [3.74, 0.9, 6.74], [0.44, 5.5, 10.02], [4.11, 3.03, 1.99], [1.36, 7.7, 3.28], [4.36, 8.69, 0.06], [9.26, 3.0, 5.33], [5.86, 4.33, 1.07], [6.59, 7.62, 4.22], [7.95, 5.73, 2.7], [0.73, 2.25, 3.44], [4.38, 8.67, 3.25], [8.27, 1.92, 8.64], [5.83, 9.76, 5.67], [9.6, 3.93, 1.49], [1.45, 2.83, 0.68], [1.85, 5.01, 4.45], [1.27, 8.47, 0.19], [8.27, 10.38, 6.79], [9.24, 4.8, 7.64], [0.1, 10.22, 2.43], [6.82, 10.11, 9.55], [10.39, 9.23, 5.12], [7.55, 8.52, 1.57], [7.46, 5.13, 5.47], [7.96, 10.37, 3.79], [2.16, 9.55, 8.72]]}}, "density": {"method": "The volume that VASP's r²SCAN+rVV10 gave after the learned potential's quench.", "known_error": "It was 4% from the measured density (root mean square) in 45 oxide glasses and dense films.", "g_per_cm3": 2.74}, "thermal_conductivity": {"method": "Calculated by the harmonic theory of Allen and Feldman, in r²SCAN+rVV10 without spin, by our plane-wave PAW DFT code. That relaxed the cell's atoms again at its volume, to 0.003 eV/Å, and found its force constants by perturbation theory, at 500 eV and Γ. They were interpolated to 4×4×4 wavevectors, with the long-ranged forces of the Born charges. A mode's diffusivity sums its couplings to the others by the heat flux, and we gave that sum's delta function a Gaussian's standard deviation of 1.7 meV, which is four spacings of the lower half of the modes. The modes have Bose–Einstein statistics, and the structure is frozen at every temperature. Anharmonicity, the long free paths of sound waves, any electrons' heat and a film's interfaces are left out.", "known_error": "It usually reads low, and it failed its check on films. For about 55 bulk oxide glasses at room temperature, it gave a median 0.8 of the measured value, and 0.65 to 1.1 for eight in ten. About a quarter of those were measured as diffusivities, which we multiplied by our own heat capacities. For 19 oxide and nitride films the median was 0.8 too, but that range was 0.5 to 1.6, and it predicted the changes between one laboratory's films no better than assuming none. In–Zn and In–Ga–Zn oxides read 0.45 to 0.75, and no oxide of Hf or Zr could be checked. Other temperatures are nearly unchecked, and the cold values can be much lower still, as Si₃N₄'s was at 100 K.", "at_300_k_w_per_m_k": 1.15, "along_x_y_and_z_at_300_k_w_per_m_k": [1.09, 1.12, 1.23], "by_temperature_w_per_m_k": {"100 K": 0.45, "150 K": 0.707, "200 K": 0.9, "250 K": 1.04, "300 K": 1.15, "400 K": 1.29, "500 K": 1.38, "600 K": 1.44}}, "dielectric_response": {"method": "Perturbation theory in r²SCAN+rVV10 by our DFT code, on a shifted 2×2×2 mesh, with the ions' part from the harmonic modes at Γ. One soft mode can dominate that part in a cell.", "known_error": "These weren't themselves checked against measurements. In 356 oxide cells both constants were a median 2% above those of a method in VASP, whose static constant erred by about 25% against measured oxides. That one was 1.6 to 1.8 times too high for five of nine films with much La or Zr, and only 0.4 to 0.6 of the four highest measured constants, those of Nb₂O₅, SrTa₂O₆, LaLuO₃ and a bismuth borate.", "electronic_dielectric_constant": 3.37, "static_dielectric_constant": 7.24, "mean_born_charges_e": {"Mg": 2.08, "N": -2.26, "O": -1.91, "Si": 3.16}}, "run_times": ["r²SCAN+rVV10 relaxation, perturbation theory with a field and Allen–Feldman sums in our DFT code (99 atoms): 407 s on 16 vCPUs (AMD EPYC)."]}